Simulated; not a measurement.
{"formula": "ZrNbMn2", "space_group": "P4/mmm", "property": "magnetocrystalline anisotropy and orbital moments", "method": {"name": "r²SCAN with spin–orbit coupling, in the projected form, by second variation, summed by tetrahedra", "program": "dft", "known_error": "On 20 ferromagnetic metals in our tests, given their measured structures and orders, it had the measured easy direction for 16 and the anisotropy constant within a factor of two for 10, but another order can reverse its sign. r²SCAN has no unique form for spins that can tilt. On 60 random magnets with small cells, in the DFT code but with smearing, older PAW data and coarser k-meshes, the spin–orbit part in its multicollinear form, which we trust less, differed from the projected form's by a median of 21%, and had the other sign for 6. In the projected form, second variation came within 10% of self-consistent runs for 56 of the 58 of those that had both."}, "notes": ["The anisotropy field is 2K/M, the magnetic hardness is √(K/μ₀M²), and the bound on the energy product is for a coercivity as large as that field.", "The anisotropy is for 0 K, and includes the dipolar energy. We haven't tested the orbital moments against measurements.", "The remaining notes are on the crystal's structure and ground state.", "r²SCAN can give a metal moments that are too large, or that the real one lacks, and can choose the wrong order.", "r²SCAN's large moments on Mn made several metals' volumes over 5% too large in our tests."], "caution": "The crystal's structure or ground state is in some doubt; see the notes after the results.", "structure": {"cell": {"a": 3.185, "c": 6.861}, "sites": [["Zr", "1a", 0, 0, 0], ["Nb", "1b", 0, 0, 0.5], ["Mn", "2h", 0.5, 0.5, 0.2875]], "relaxed_in": "r²SCAN", "starting_structure": "a calculated one from the Alexandria database"}, "values": {"anisotropy_constant_MJ_per_m3": 0.49, "anisotropy_energy_meV_per_magnetic_atom": 0.11, "easy_axis": "c", "direction_is_clear_of_the_k_point_error": true, "anisotropy_field_T": 1.9, "magnetic_hardness_parameter": 1.18, "bound_on_the_energy_product_kJ_per_m3": 88, "spin_magnetisation_T": 0.66, "orbital_moments_μB": {"spins along c": {"Zr": -0.03, "Nb": -0.027}, "spins along a": {"Zr": -0.02, "Nb": -0.026}}}, "ground_state": {"method": "r²SCAN", "program": "dft", "energy_above_hull_meV_per_atom": 157, "magnetic_order": "ferrimagnetic"}, "notes_on_the_results": {"notes": ["Spin–orbit coupling is added to the collinear state by second variation. In r²SCAN the spin moments within atomic spheres are Zr −0.66, Nb −1.04, Mn 3.22 μB. The magnetic atoms are taken to be those of Mn.", "The easy axis is c. Spins at right angles to it, along a, cost 0.107 meV per magnetic atom more, so K = 0.49 MJ/m³, to within about 0.07 from the k-points and how they are summed.", "In meV per magnetic atom, the energy along a less that along c is made of +0.125 from spin–orbit coupling in second variation with smearing, −0.011 from removing the smearing and −0.008 from the dipolar fields between the atoms (without a sample's shape). Half the change in each element's spin–orbit energy is Zr +0.084, Nb +0.003, Mn +0.038. That splits what two elements cause together equally between them, and would add up to the first part if second order were exact.", "Orbital moments are means over a site's atoms, projected on orthogonalised (Löwdin) atomic orbitals, in second variation, and positive where parallel to the atom's spin.", "The dipolar part is summed over the spin density of the run without spin–orbit coupling. It leaves out each atom's field on itself, taking an atom to be all the points that lie nearest to it. With touching spheres as the atoms, it would be −0.005 meV per magnetic atom, in place of −0.008.", "In its projected form, r²SCAN sees the spin density only along the direction that is being tested, so a tilt of the spins away from that direction has no exchange field.", "The finest k-mesh has 4,096 points. The directions' energies are summed on it by tetrahedra, which have no smearing but converge more slowly with the k-mesh. The density, the spin and orbital moments and the elements' shares have a Gaussian smearing of 0.1 eV. The PAW data and the cutoff, of 528 eV, are the defaults of the DFT code.", "The remaining notes are on the crystal's structure and ground state.", "Another structure of this formula, one built by analogy with a form of ZrNbTc₂, in space group I4/mmm, lies 30 meV per atom below the crystal."]}, "run_times": {"this_property": ["r²SCAN single point (4 atoms, 512 k-points, spin-polarised): 14 s on 4 vCPUs (Intel Xeon).", "NumPy and SciPy, dipolar sum over the spin density: 2 s on 4 vCPUs (Intel Xeon).", "r²SCAN single point with force-theorem magnetic anisotropy, continued from the converged state (4 atoms, 512 k-points, 4,096-point k-mesh for the non-self-consistent bands, spin-polarised): 80 s on 4 vCPUs (Intel Xeon).", "Together these used 6.4 vCPU-minutes."]}}